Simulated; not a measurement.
{"formula": "La2PtAuZn4", "space_group": "Amm2", "property": "orbital make-up of the electronic states", "method": {"name": "r²SCAN, with Löwdin's projections of the states", "program": "our DFT code", "known_error": "In our tests on 61 crystals, our DFT code and VASP agreed within 0.05 eV on a centre and 1 point on a share nine times in ten, but another choice of orbitals often changes a share by 10 to 60% of itself, and typically moves a centre by 0.1 eV, or by 0.3 for an early metal's d and 0.7 for a metal's p."}, "notes": ["Our DFT code projects the states on free atoms' orbitals, made orthogonal by Löwdin's method, and our own script averages over energy, so counts and shares are approximate.", "A shell's centre is the mean energy of the middle 80% of its filled states, over all its element's atoms, and its marks are the means around their 10% and 90% points. Its count includes its share of the bonds, so a formally empty shell has one too.", "In our tests against measurement (in arXiv:1505.05245 and arXiv:2007.11150), r²SCAN put the d states of Zn and Cd 1.6 to 3.2 eV too high.", "Energies are from the Fermi level, and states are counted down to −12 eV, or −17 for La 5d and Zn 3d. A shell may have gaps between its marks, so its centre is a mean and needn't be a level. Weight in a distant band can pull a mark far out, and the centre too.", "Densities of states are of both spins, and are converged to about 5%, except beside narrow peaks and in dips. Those at the Fermi level are averaged over about 0.1 eV, so beside a steep edge they take in its tail.", "The d shell of La is wide enough to take in part of the neighbours' states, so its weight in the filled states and at the Fermi level can be too high.", "The f shell of La is empty in the free atom, so its count is mixed in from other states, and its weight in the filled states and at the Fermi level depends much on the projection.", "These states are calculated without spin–orbit coupling, which would split Au 5d and Pt 5d."], "caution": "Some of these results are doubtful; see the notes after them.", "values": {"filled_shells": {"La 5d": {"electrons_per_atom": 2.7, "centre_eV": -2.55, "lower_mark_eV": -6.2, "upper_mark_eV": -0.3}, "La 4f": {"electrons_per_atom": 0.2, "centre_eV": -1.84, "lower_mark_eV": -5.4, "upper_mark_eV": -0.2}, "Pt 5d": {"electrons_per_atom": 9.1, "centre_eV": -3.32, "lower_mark_eV": -4.7, "upper_mark_eV": -2.2}, "Au 5d": {"electrons_per_atom": 9.6, "centre_eV": -5.21, "lower_mark_eV": -6.5, "upper_mark_eV": -4.2}, "Zn 3d": {"electrons_per_atom": 10.0, "centre_eV": -7.38, "lower_mark_eV": -7.7, "upper_mark_eV": -6.9}}, "states_at_the_fermi_level_per_eV_per_atom": 0.5, "mean_states_per_eV_per_atom_in_ranges_from_the_fermi_level": {"−1.5 to 0 eV": 0.44, "−0.3 to 0 eV": 0.54, "0 to 0.3 eV": 0.51, "0 to 1.5 eV": 0.46}, "shares_at_the_fermi_level_percent": {"La 5d": 45, "La 4f": 6, "Pt 5d": 4, "Au 5d": 1, "Zn 3d": 1, "the rest": 43}, "states_at_the_fermi_level_per_eV_per_atom_of_its_element": {"La 5d": 0.89, "La 4f": 0.12, "Pt 5d": 0.16, "Au 5d": 0.051, "Zn 3d": 0.008}}, "structure": {"cell": {"a": 7.06, "b": 4.538, "c": 10.065}, "sites": [["La", "2a", 0, 0, 0], ["La", "2b", 0.5, 0, 0.1669], ["Pt", "2a", 0, 0, 0.2872], ["Au", "2b", 0.5, 0, 0.873], ["Zn", "4c", 0.1843, 0, 0.7127], ["Zn", "4c", 0.3091, 0, 0.4499]], "relaxed_in": "r²SCAN", "starting_structure": "a calculated one from the Open Quantum Materials Database"}, "ground_state": {"method": "r²SCAN", "program": "our DFT code", "energy_above_hull_meV_per_atom": 24, "magnetic_order": "none"}, "notes_on_the_results": {"notes": ["Within 1.5 eV of the Fermi level the density of states, per eV and atom and averaged over about 0.1 eV, is highest (0.72) at +0.65 eV. It stays above half of that from −0.97 to +0.93 eV. Within 1.5 eV of the Fermi level it is lowest (0.21) at +1.15 eV.", "The rest of the states lies in shells that aren't named, such as most elements' outer s, or in no orbital, as between the atoms. At the Fermi level it is so large that the named shells are a poor description. Most metals' empty p shells aren't projected on, so their neighbours' counts and shares take in part of that weight."]}, "run_times": {"this_property": ["Our DFT code, r²SCAN single point with density of states (8 atoms, 405 k-points, 2,560-point k-mesh for the density of states): 50 s on 16 vCPUs (AMD EPYC)."]}}